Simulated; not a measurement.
{"material": "amorphous BeSiO₃ on GaN", "family": "amorphous insulators on GaN and silicon carbide", "design": {"channel": "GaN", "host": "Si", "guest": "Be", "share": 0.5, "nitrogen": 0}, "what": "one periodic stack of amorphous BeSiO₃ and GaN(0001), with two interfaces", "formula": "Be27Ga120H18N120O90Si27", "method": "Quenched from the melt with the learned potential PET-MAD, and partly relaxed in r²SCAN with the channel's inner planes held. The barriers use this stack's line-up, HSE06 edges for the channel, and dielectric-dependent PBE0 edges for the vibrating glass. The channel is two mirrored halves, whose backs are capped with hydrogen and face each other across a gap.", "check_against_measurements": {"summary": "Barriers for holes were compared with 18 photoemission values from three groups, mostly of simple oxides on GaN. A change of insulator within one group's values was 0.63 eV off, against 1.03 eV for predicting no change, but among the metal oxides alone it was hardly better than predicting no change. Barriers for electrons failed the same check (1.6 eV off, no better than no change), and oxynitrides, the interface's own dipole and the other properties are unchecked.", "properties": {"barrier for holes": {"bar": "missed, with an error in a change of 0.63 eV, where 0.5 was allowed and predicting no change gives 1.03", "least_change_taken_as_resolved": "0.65 eV"}}, "failed": {"barrier for electrons": "an error in a change of 1.63 eV, against a bar of 0.50 and 1.60 for predicting no change"}}, "known_limit": "Against 12 measured cases on GaN and SiC, ten of this method's conduction edges were within about 0.8 eV, as often high as low. MgO's was about 3 eV too low, and that of an oxide of Al and Ti 1.5 eV too high. So a change in the barrier for electrons between insulators was no better than predicting none.", "caveats": ["By our own rule, a cell is partly crystallised if its cations' strongest Bragg peak is over half a perfect crystal's. Glassy ones have 0.15 to 0.4 of it, and some lie between.", "The hybrid's gaps of these glasses can miss those of real films by about 2 eV either way. Silica's is 9.9 eV against a measured 8.9 (Afanas'ev and Stesmans, 2000), and MgO's barriers on GaN are 2.3 eV for holes and 0.1 for electrons, against a measured 1.2 and 2.8 (Supardan and colleagues, 2019)."], "against_photoemission": "This very pair wasn't compared. In the check's SiO₂ on GaN, the barrier for holes is within 0.1 eV of the median of 2 series of measurements (whose values span 1.2 eV). This design may miss by another amount.", "quench_ps": 14.1, "partly_crystallised": false, "strongest_bragg_peak_of_the_cations": 0.199, "barriers_ev": {"electrons": 4.448, "holes": 1.381}, "r2scan_gap_at_one_k_point_ev": 1.317, "largest_force_left_ev_angstrom": 0.071, "structure_from_learned_potential": {"lattice_angstrom": [[9.567, 5.524, 0.0], [-9.567, 5.524, 0.0], [0.0, 0.0, 46.955]], "sites_fractional": [["Ga", 0.0012, 0.5012, 0.5989], ["Ga", 0.1678, 0.8338, 0.5979], ["Ga", 0.0069, 0.0097, 0.5969], ["Ga", 0.1718, 0.3345, 0.5932], ["Ga", 0.3347, 0.6695, 0.5962], ["Ga", 0.3341, 0.1655, 0.5961], ["Ga", 0.4968, 0.5025, 0.596], ["Ga", 0.671, 0.8318, 0.5959], ["Ga", 0.4986, 0.9982, 0.5985], ["Ga", 0.673, 0.3341, 0.6008], ["Ga", 0.8297, 0.6637, 0.5951], ["Ga", 0.831, 0.1588, 0.6009], ["N", 0.1653, 0.665, 0.5835], ["N", 0.3348, 0.9987, 0.5833], ["N", 0.1712, 0.1687, 0.5806], ["N", 0.3343, 0.5062, 0.5816], ["N", 0.5045, 0.8344, 0.5843], ["N", 0.506, 0.3364, 0.5858], ["N", 0.6666, 0.6672, 0.5818], ["N", 0.8346, 0.0003, 0.5839], ["N", 0.6671, 0.165, 0.5859], ["N", 0.8358, 0.4988, 0.5838], ["N", 0.0002, 0.8357, 0.5856], ["N", 0.9968, 0.3296, 0.5863], ["Ga", 0.1659, 0.666, 0.5423], ["Ga", 0.3336, 0.9996, 0.5422], ["Ga", 0.1673, 0.1664, 0.5406], ["Ga", 0.334, 0.5015, 0.541], ["Ga", 0.5006, 0.8337, 0.5423], ["Ga", 0.5016, 0.3338, 0.5431], ["Ga", 0.6665, 0.667, 0.5411], ["Ga", 0.8338, 0.0008, 0.5423], ["Ga", 0.6667, 0.1666, 0.5435], ["Ga", 0.8334, 0.4989, 0.5424], ["Ga", 0.0006, 0.8342, 0.5427], ["Ga", 0.9983, 0.3326, 0.543], ["N", 0.0, 0.5, 0.5286], ["N", 0.1667, 0.8333, 0.5286], ["N", 0.0, 0.0, 0.5286], ["N", 0.1667, 0.3333, 0.5286], ["N", 0.3333, 0.6667, 0.5286], ["N", 0.3333, 0.1667, 0.5286], ["N", 0.5, 0.5, 0.5286], ["N", 0.6667, 0.8333, 0.5286], ["N", 0.5, 0.0, 0.5286], ["N", 0.6667, 0.3333, 0.5286], ["N", 0.8333, 0.6667, 0.5286], ["N", 0.8333, 0.1667, 0.5286], ["Ga", 0.0, 0.5, 0.4869], ["Ga", 0.1667, 0.8333, 0.4869], ["Ga", 0.0, 0.0, 0.4869], ["Ga", 0.1667, 0.3333, 0.4869], ["Ga", 0.3333, 0.6667, 0.4869], ["Ga", 0.3333, 0.1667, 0.4869], ["Ga", 0.5, 0.5, 0.4869], ["Ga", 0.6667, 0.8333, 0.4869], ["Ga", 0.5, 0.0, 0.4869], ["Ga", 0.6667, 0.3333, 0.4869], ["Ga", 0.8333, 0.6667, 0.4869], ["Ga", 0.8333, 0.1667, 0.4869], ["N", 0.1667, 0.6667, 0.4733], ["N", 0.3333, 1.0, 0.4733], ["N", 0.1667, 0.1667, 0.4733], ["N", 0.3333, 0.5, 0.4733], ["N", 0.5, 0.8333, 0.4733], ["N", 0.5, 0.3333, 0.4733], ["N", 0.6667, 0.6667, 0.4733], ["N", 0.8333, 1.0, 0.4733], ["N", 0.6667, 0.1667, 0.4733], ["N", 0.8333, 0.5, 0.4733], ["N", 0.0, 0.8333, 0.4733], ["N", 1.0, 0.3333, 0.4733], ["Ga", 0.1667, 0.6667, 0.4316], ["Ga", 0.3333, 1.0, 0.4316], ["Ga", 0.1667, 0.1667, 0.4316], ["Ga", 0.3333, 0.5, 0.4316], ["Ga", 0.5, 0.8333, 0.4316], ["Ga", 0.5, 0.3333, 0.4316], ["Ga", 0.6667, 0.6667, 0.4316], ["Ga", 0.8333, 1.0, 0.4316], ["Ga", 0.6667, 0.1667, 0.4316], ["Ga", 0.8333, 0.5, 0.4316], ["Ga", 0.0, 0.8333, 0.4316], ["Ga", 1.0, 0.3333, 0.4316], ["N", 0.0, 0.5, 0.418], ["N", 0.1667, 0.8333, 0.418], ["N", 0.0, 0.0, 0.418], ["N", 0.1667, 0.3333, 0.418], ["N", 0.3333, 0.6667, 0.418], ["N", 0.3333, 0.1667, 0.418], ["N", 0.5, 0.5, 0.418], ["N", 0.6667, 0.8333, 0.418], ["N", 0.5, 0.0, 0.418], ["N", 0.6667, 0.3333, 0.418], ["N", 0.8333, 0.6667, 0.418], ["N", 0.8333, 0.1667, 0.418], ["Ga", 0.0, 0.5, 0.3763], ["Ga", 0.1667, 0.8333, 0.3763], ["Ga", 0.0, 0.0, 0.3763], ["Ga", 0.1667, 0.3333, 0.3763], ["Ga", 0.3333, 0.6667, 0.3763], ["Ga", 0.3333, 0.1667, 0.3763], ["Ga", 0.5, 0.5, 0.3763], ["Ga", 0.6667, 0.8333, 0.3763], ["Ga", 0.5, 0.0, 0.3763], ["Ga", 0.6667, 0.3333, 0.3763], ["Ga", 0.8333, 0.6667, 0.3763], ["Ga", 0.8333, 0.1667, 0.3763], ["N", 0.1667, 0.6667, 0.3627], ["N", 0.3333, 1.0, 0.3627], ["N", 0.1667, 0.1667, 0.3627], ["N", 0.3333, 0.5, 0.3627], ["N", 0.5, 0.8333, 0.3627], ["N", 0.5, 0.3333, 0.3627], ["N", 0.6667, 0.6667, 0.3627], ["N", 0.8333, 1.0, 0.3627], ["N", 0.6667, 0.1667, 0.3627], ["N", 0.8333, 0.5, 0.3627], ["N", 0.0, 0.8333, 0.3627], ["N", 1.0, 0.3333, 0.3627], ["H", 0.3333, 1.0, 0.3409], ["H", 0.1667, 0.1667, 0.3409], ["H", 0.3333, 0.5, 0.3409], ["H", 0.5, 0.8333, 0.3409], ["H", 0.6667, 0.6667, 0.3409], ["H", 0.6667, 0.1667, 0.3409], ["H", 0.8333, 0.5, 0.3409], ["H", 0.0, 0.8333, 0.3409], ["H", 1.0, 0.3333, 0.3409], ["Ga", 0.9962, 0.4964, 0.0016], ["Ga", 0.1675, 0.839, 0.0014], ["Ga", 0.0037, 0.0004, 0.0002], ["Ga", 0.1617, 0.3303, 0.9986], ["Ga", 0.3281, 0.67, 0.9993], ["Ga", 0.3408, 0.1756, 0.9982], ["Ga", 0.4994, 0.503, 0.0009], ["Ga", 0.6697, 0.8375, 0.0006], ["Ga", 0.5033, 0.0062, 0.0024], ["Ga", 0.67, 0.3327, 0.0032], ["Ga", 0.8283, 0.6647, 0.0019], ["Ga", 0.8297, 0.1581, 0.9981], ["N", 0.1626, 0.669, 0.0137], ["N", 0.3306, 0.0049, 0.0137], ["N", 0.1729, 0.1703, 0.0126], ["N", 0.3284, 0.5018, 0.012], ["N", 0.4976, 0.8339, 0.0125], ["N", 0.5029, 0.3371, 0.014], ["N", 0.6633, 0.6679, 0.0152], ["N", 0.8386, 0.9981, 0.0146], ["N", 0.6707, 0.1675, 0.0156], ["N", 0.8332, 0.5007, 0.0148], ["N", 0.9989, 0.8303, 0.0137], ["N", 0.9963, 0.3287, 0.0131], ["Ga", 0.1662, 0.667, 0.0556], ["Ga", 0.3328, 0.0013, 0.0555], ["Ga", 0.168, 0.1675, 0.0547], ["Ga", 0.3321, 0.5, 0.0546], ["Ga", 0.4999, 0.8329, 0.055], ["Ga", 0.4999, 0.3335, 0.0556], ["Ga", 0.6661, 0.667, 0.0559], ["Ga", 0.8342, 0.0001, 0.0554], ["Ga", 0.6683, 0.1667, 0.0562], ["Ga", 0.8335, 0.5003, 0.0561], ["Ga", 0.9998, 0.8332, 0.0556], ["Ga", 0.999, 0.3314, 0.0548], ["N", 0.0, 0.5, 0.0689], ["N", 0.1667, 0.8333, 0.0689], ["N", 0.0, 0.0, 0.0689], ["N", 0.1667, 0.3333, 0.0689], ["N", 0.3333, 0.6667, 0.0689], ["N", 0.3333, 0.1667, 0.0689], ["N", 0.5, 0.5, 0.0689], ["N", 0.6667, 0.8333, 0.0689], ["N", 0.5, 0.0, 0.0689], ["N", 0.6667, 0.3333, 0.0689], ["N", 0.8333, 0.6667, 0.0689], ["N", 0.8333, 0.1667, 0.0689], ["Ga", 0.0, 0.5, 0.1106], ["Ga", 0.1667, 0.8333, 0.1106], ["Ga", 0.0, 0.0, 0.1106], ["Ga", 0.1667, 0.3333, 0.1106], ["Ga", 0.3333, 0.6667, 0.1106], ["Ga", 0.3333, 0.1667, 0.1106], ["Ga", 0.5, 0.5, 0.1106], ["Ga", 0.6667, 0.8333, 0.1106], ["Ga", 0.5, 0.0, 0.1106], ["Ga", 0.6667, 0.3333, 0.1106], ["Ga", 0.8333, 0.6667, 0.1106], ["Ga", 0.8333, 0.1667, 0.1106], ["N", 0.1667, 0.6667, 0.1243], ["N", 0.3333, 1.0, 0.1243], ["N", 0.1667, 0.1667, 0.1243], ["N", 0.3333, 0.5, 0.1243], ["N", 0.5, 0.8333, 0.1243], ["N", 0.5, 0.3333, 0.1243], ["N", 0.6667, 0.6667, 0.1243], ["N", 0.8333, 1.0, 0.1243], ["N", 0.6667, 0.1667, 0.1243], ["N", 0.8333, 0.5, 0.1243], ["N", 0.0, 0.8333, 0.1243], ["N", 1.0, 0.3333, 0.1243], ["Ga", 0.1667, 0.6667, 0.1659], ["Ga", 0.3333, 1.0, 0.1659], ["Ga", 0.1667, 0.1667, 0.1659], ["Ga", 0.3333, 0.5, 0.1659], ["Ga", 0.5, 0.8333, 0.1659], ["Ga", 0.5, 0.3333, 0.1659], ["Ga", 0.6667, 0.6667, 0.1659], ["Ga", 0.8333, 1.0, 0.1659], ["Ga", 0.6667, 0.1667, 0.1659], ["Ga", 0.8333, 0.5, 0.1659], ["Ga", 0.0, 0.8333, 0.1659], ["Ga", 1.0, 0.3333, 0.1659], ["N", 0.0, 0.5, 0.1796], ["N", 0.1667, 0.8333, 0.1796], ["N", 0.0, 0.0, 0.1796], ["N", 0.1667, 0.3333, 0.1796], ["N", 0.3333, 0.6667, 0.1796], ["N", 0.3333, 0.1667, 0.1796], ["N", 0.5, 0.5, 0.1796], ["N", 0.6667, 0.8333, 0.1796], ["N", 0.5, 0.0, 0.1796], ["N", 0.6667, 0.3333, 0.1796], ["N", 0.8333, 0.6667, 0.1796], ["N", 0.8333, 0.1667, 0.1796], ["Ga", 0.0, 0.5, 0.2212], ["Ga", 0.1667, 0.8333, 0.2212], ["Ga", 0.0, 0.0, 0.2212], ["Ga", 0.1667, 0.3333, 0.2212], ["Ga", 0.3333, 0.6667, 0.2212], ["Ga", 0.3333, 0.1667, 0.2212], ["Ga", 0.5, 0.5, 0.2212], ["Ga", 0.6667, 0.8333, 0.2212], ["Ga", 0.5, 0.0, 0.2212], ["Ga", 0.6667, 0.3333, 0.2212], ["Ga", 0.8333, 0.6667, 0.2212], ["Ga", 0.8333, 0.1667, 0.2212], ["N", 0.1667, 0.6667, 0.2349], ["N", 0.3333, 1.0, 0.2349], ["N", 0.1667, 0.1667, 0.2349], ["N", 0.3333, 0.5, 0.2349], ["N", 0.5, 0.8333, 0.2349], ["N", 0.5, 0.3333, 0.2349], ["N", 0.6667, 0.6667, 0.2349], ["N", 0.8333, 1.0, 0.2349], ["N", 0.6667, 0.1667, 0.2349], ["N", 0.8333, 0.5, 0.2349], ["N", 0.0, 0.8333, 0.2349], ["N", 1.0, 0.3333, 0.2349], ["H", 0.3333, 1.0, 0.2566], ["H", 0.1667, 0.1667, 0.2566], ["H", 0.3333, 0.5, 0.2566], ["H", 0.5, 0.8333, 0.2566], ["H", 0.6667, 0.6667, 0.2566], ["H", 0.6667, 0.1667, 0.2566], ["H", 0.8333, 0.5, 0.2566], ["H", 0.0, 0.8333, 0.2566], ["H", 1.0, 0.3333, 0.2566], ["Be", 0.7732, 0.9686, 0.9469], ["O", 0.5084, 0.1328, 0.7314], ["O", 0.7644, 0.609, 0.6324], ["Si", 0.313, 0.2469, 0.7005], ["O", 0.7988, 0.29, 0.7394], ["O", 0.2981, 0.9818, 0.8901], ["O", 0.5519, 0.9876, 0.8199], ["Si", 0.7538, 0.9649, 0.6598], ["Be", 0.9294, 0.0149, 0.8328], ["Si", 0.0744, 0.9177, 0.9373], ["O", 0.4629, 0.5251, 0.8706], ["Si", 0.0497, 0.2626, 0.8039], ["O", 0.6136, 0.916, 0.6763], ["Be", 0.6598, 0.6668, 0.9581], ["O", 0.4466, 0.2489, 0.6854], ["O", 0.8436, 0.9673, 0.9193], ["O", 0.7848, 0.6403, 0.9639], ["Be", 0.2083, 0.8883, 0.8594], ["Be", 0.2109, 0.1386, 0.8285], ["Be", 0.3174, 0.8315, 0.7151], ["Si", 0.3171, 0.8158, 0.6492], ["O", 0.4846, 0.0422, 0.9659], ["O", 0.1388, 0.6748, 0.9187], ["O", 0.636, 0.6159, 0.6806], ["Be", 0.7106, 0.4741, 0.8998], ["Si", 0.5639, 0.2319, 0.7027], ["O", 0.0212, 0.5211, 0.8708], ["O", 0.8765, 0.1331, 0.7242], ["O", 0.8712, 0.9778, 0.6823], ["O", 0.4179, 0.2392, 0.9578], ["O", 0.294, 0.1458, 0.6336], ["Si", 0.1861, 0.1946, 0.6441], ["Be", 0.8415, 0.1812, 0.7567], ["Be", 0.2753, 0.5428, 0.803], ["Si", 0.6873, 0.7138, 0.7466], ["Si", 0.1199, 0.9365, 0.72], ["O", 0.0378, 0.8138, 0.6971], ["O", 0.3539, 0.2493, 0.8152], ["O", 0.1824, 0.813, 0.636], ["Si", 0.929, 0.6038, 0.8589], ["O", 0.7454, 0.7336, 0.7794], ["O", 0.8437, 0.5706, 0.6794], ["O", 0.8951, 0.33, 0.6813], ["Be", 0.1072, 0.5543, 0.8979], ["Si", 0.6534, 0.6505, 0.6483], ["O", 0.6704, 0.693, 0.8348], ["Be", 0.7511, 0.2401, 0.6594], ["Si", 0.4617, 0.8904, 0.8464], ["Be", 0.7066, 0.5523, 0.7], ["O", 0.3265, 0.3857, 0.9197], ["O", 0.2309, 0.8899, 0.7331], ["O", 0.6214, 0.1534, 0.681], ["O", 0.2072, 0.375, 0.7967], ["Be", 0.4289, 0.4564, 0.7457], ["O", 0.6824, 0.3102, 0.9627], ["Be", 0.1155, 0.5517, 0.9442], ["Be", 0.8064, 0.4324, 0.7322], ["O", 0.3187, 0.0938, 0.7711], ["Be", 0.8636, 0.638, 0.9368], ["O", 0.7761, 0.5367, 0.8716], ["O", 0.0963, 0.6154, 0.6868], ["O", 0.4096, 0.8768, 0.9218], ["O", 0.1748, 0.0145, 0.8503], ["O", 0.6746, 0.3903, 0.7121], ["O", 0.6885, 0.091, 0.7715], ["Si", 0.7707, 0.7982, 0.8104], ["Be", 0.2872, 0.505, 0.6471], ["Si", 0.4196, 0.3916, 0.8903], ["O", 0.5548, 0.4226, 0.9107], ["O", 0.047, 0.9942, 0.9631], ["O", 0.7911, 0.0974, 0.9625], ["O", 0.98, 0.5065, 0.6386], ["O", 0.3562, 0.8696, 0.6821], ["Si", 0.4269, 0.7168, 0.7577], ["O", 0.3022, 0.8457, 0.8453], ["Be", 0.4593, 0.3964, 0.9412], ["O", 0.5484, 0.8215, 0.7801], ["O", 0.5376, 0.995, 0.874], ["O", 0.5376, 0.1561, 0.9161], ["Si", 0.1589, 0.3328, 0.9264], ["O", 0.0553, 0.2169, 0.904], ["Be", 0.3468, 0.0521, 0.7425], ["O", 0.7853, 0.1099, 0.6407], ["O", 0.2916, 0.6146, 0.7743], ["O", 0.7351, 0.6238, 0.7296], ["Si", 0.8716, 0.9861, 0.7173], ["Si", 0.431, 0.2393, 0.7847], ["Be", 0.8206, 0.5067, 0.6487], ["O", 0.4081, 0.793, 0.7312], ["O", 0.7197, 0.8261, 0.6371], ["O", 0.3344, 0.2424, 0.8769], ["O", 0.4629, 0.9537, 0.6368], ["O", 0.9609, 0.7745, 0.9246], ["O", 0.0678, 0.144, 0.8223], ["O", 0.9405, 0.5705, 0.7304], ["Si", 0.0391, 0.4714, 0.6686], ["Si", 0.0426, 0.4876, 0.8348], ["O", 0.7329, 0.8656, 0.7329], ["Si", 0.6404, 0.9702, 0.7949], ["O", 0.0315, 0.7708, 0.8635], ["O", 0.4851, 0.7579, 0.851], ["O", 0.5013, 0.5684, 0.6326], ["O", 0.6804, 0.8155, 0.9618], ["Be", 0.3559, 0.3909, 0.8018], ["O", 0.8167, 0.494, 0.9232], ["O", 0.1964, 0.8801, 0.9536], ["O", 0.5851, 0.2617, 0.7819], ["O", 0.9783, 0.3245, 0.8269], ["O", 0.2504, 0.0978, 0.7175], ["O", 0.5161, 0.5257, 0.9616], ["O", 0.9987, 0.969, 0.7309], ["O", 0.2658, 0.6771, 0.961], ["O", 0.9278, 0.87, 0.8229], ["O", 0.1905, 0.214, 0.6779], ["O", 0.1676, 0.4481, 0.6675], ["Be", 0.5255, 0.9848, 0.673], ["O", 0.1453, 0.3098, 0.96], ["O", 0.7215, 0.3425, 0.6391], ["O", 0.3216, 0.6712, 0.6371], ["O", 0.3555, 0.3789, 0.7194], ["O", 0.1127, 0.0259, 0.9094], ["O", 0.9541, 0.2017, 0.7772], ["O", 0.9765, 0.4838, 0.9622], ["O", 0.9402, 0.9915, 0.8669], ["Be", 0.827, 0.4156, 0.9482], ["Si", 0.5309, 0.1845, 0.9496], ["Si", 0.9739, 0.0472, 0.8994], ["O", 0.1338, 0.463, 0.9195], ["O", 0.0293, 0.0881, 0.6325], ["Be", 0.0101, 0.8949, 0.8519], ["Be", 0.2434, 0.0844, 0.8814], ["Si", 0.2646, 0.7905, 0.9379], ["Si", 0.4492, 0.006, 0.8994], ["Si", 0.506, 0.6282, 0.8428], ["O", 0.2018, 0.5713, 0.8284], ["O", 0.5109, 0.6273, 0.7473], ["O", 0.2427, 0.3541, 0.6299], ["O", 0.768, 0.9514, 0.8114], ["Be", 0.8574, 0.2523, 0.7118], ["O", 0.4198, 0.5427, 0.8157], ["Be", 0.6296, 0.1906, 0.7591], ["O", 0.9391, 0.5502, 0.827], ["O", 0.4337, 0.3836, 0.773], ["Si", 0.9785, 0.6467, 0.7004]]}, "structure_after_r2scan": {"lattice_angstrom": [[9.567, 5.524, 0.0], [-9.567, 5.524, 0.0], [0.0, 0.0, 46.955]], "sites_fractional": [["Ga", 0.9999, 0.4991, 0.5991], ["Ga", 0.1672, 0.8315, 0.5983], ["Ga", 0.0058, 0.0079, 0.597], ["Ga", 0.171, 0.3324, 0.5935], ["Ga", 0.3338, 0.6659, 0.5968], ["Ga", 0.3331, 0.1637, 0.5964], ["Ga", 0.4973, 0.501, 0.5957], ["Ga", 0.6702, 0.8292, 0.5962], ["Ga", 0.4969, 0.9946, 0.5988], ["Ga", 0.6711, 0.3315, 0.6006], ["Ga", 0.8298, 0.6623, 0.5952], ["Ga", 0.8295, 0.1558, 0.6011], ["N", 0.165, 0.6628, 0.5837], ["N", 0.334, 0.997, 0.5836], ["N", 0.1705, 0.1671, 0.5807], ["N", 0.3336, 0.5036, 0.5816], ["N", 0.5032, 0.8313, 0.5845], ["N", 0.5047, 0.3342, 0.5856], ["N", 0.6675, 0.6661, 0.5816], ["N", 0.8335, 0.9979, 0.5839], ["N", 0.6656, 0.1621, 0.586], ["N", 0.8349, 0.497, 0.5838], ["N", 0.0001, 0.8343, 0.5856], ["N", 0.9959, 0.3277, 0.5864], ["Ga", 0.166, 0.6658, 0.5425], ["Ga", 0.3335, 0.9995, 0.5424], ["Ga", 0.1673, 0.1664, 0.5407], ["Ga", 0.3338, 0.5013, 0.5411], ["Ga", 0.5004, 0.8333, 0.5425], ["Ga", 0.5013, 0.3333, 0.5431], ["Ga", 0.6668, 0.667, 0.5411], ["Ga", 0.8335, 0.0005, 0.5425], ["Ga", 0.6664, 0.1661, 0.5437], ["Ga", 0.8334, 0.4988, 0.5425], ["Ga", 0.0007, 0.8341, 0.5429], ["Ga", 0.9982, 0.3324, 0.5432], ["N", 0.0, 0.5, 0.5286], ["N", 0.1667, 0.8333, 0.5286], ["N", 0.0, 0.0, 0.5286], ["N", 0.1667, 0.3333, 0.5286], ["N", 0.3333, 0.6667, 0.5286], ["N", 0.3333, 0.1667, 0.5286], ["N", 0.5, 0.5, 0.5286], ["N", 0.6667, 0.8333, 0.5286], ["N", 0.5, 0.0, 0.5286], ["N", 0.6667, 0.3333, 0.5286], ["N", 0.8333, 0.6667, 0.5286], ["N", 0.8333, 0.1667, 0.5286], ["Ga", 0.0, 0.5, 0.4869], ["Ga", 0.1667, 0.8333, 0.4869], ["Ga", 0.0, 0.0, 0.4869], ["Ga", 0.1667, 0.3333, 0.4869], ["Ga", 0.3333, 0.6667, 0.4869], ["Ga", 0.3333, 0.1667, 0.4869], ["Ga", 0.5, 0.5, 0.4869], ["Ga", 0.6667, 0.8333, 0.4869], ["Ga", 0.5, 0.0, 0.4869], ["Ga", 0.6667, 0.3333, 0.4869], ["Ga", 0.8333, 0.6667, 0.4869], ["Ga", 0.8333, 0.1667, 0.4869], ["N", 0.1667, 0.6667, 0.4733], ["N", 0.3333, 1.0, 0.4733], ["N", 0.1667, 0.1667, 0.4733], ["N", 0.3333, 0.5, 0.4733], ["N", 0.5, 0.8333, 0.4733], ["N", 0.5, 0.3333, 0.4733], ["N", 0.6667, 0.6667, 0.4733], ["N", 0.8333, 1.0, 0.4733], ["N", 0.6667, 0.1667, 0.4733], ["N", 0.8333, 0.5, 0.4733], ["N", 0.0, 0.8333, 0.4733], ["N", 1.0, 0.3333, 0.4733], ["Ga", 0.1667, 0.6667, 0.4316], ["Ga", 0.3333, 1.0, 0.4316], ["Ga", 0.1667, 0.1667, 0.4316], ["Ga", 0.3333, 0.5, 0.4316], ["Ga", 0.5, 0.8333, 0.4316], ["Ga", 0.5, 0.3333, 0.4316], ["Ga", 0.6667, 0.6667, 0.4316], ["Ga", 0.8333, 1.0, 0.4316], ["Ga", 0.6667, 0.1667, 0.4316], ["Ga", 0.8333, 0.5, 0.4316], ["Ga", 0.0, 0.8333, 0.4316], ["Ga", 1.0, 0.3333, 0.4316], ["N", 0.0, 0.5, 0.418], ["N", 0.1667, 0.8333, 0.418], ["N", 0.0, 0.0, 0.418], ["N", 0.1667, 0.3333, 0.418], ["N", 0.3333, 0.6667, 0.418], ["N", 0.3333, 0.1667, 0.418], ["N", 0.5, 0.5, 0.418], ["N", 0.6667, 0.8333, 0.418], ["N", 0.5, 0.0, 0.418], ["N", 0.6667, 0.3333, 0.418], ["N", 0.8333, 0.6667, 0.418], ["N", 0.8333, 0.1667, 0.418], ["Ga", 0.0, 0.5, 0.3763], ["Ga", 0.1667, 0.8333, 0.3763], ["Ga", 0.0, 0.0, 0.3763], ["Ga", 0.1667, 0.3333, 0.3763], ["Ga", 0.3333, 0.6667, 0.3763], ["Ga", 0.3333, 0.1667, 0.3763], ["Ga", 0.5, 0.5, 0.3763], ["Ga", 0.6667, 0.8333, 0.3763], ["Ga", 0.5, 0.0, 0.3763], ["Ga", 0.6667, 0.3333, 0.3763], ["Ga", 0.8333, 0.6667, 0.3763], ["Ga", 0.8333, 0.1667, 0.3763], ["N", 0.1667, 0.6667, 0.3627], ["N", 0.3333, 1.0, 0.3627], ["N", 0.1667, 0.1667, 0.3627], ["N", 0.3333, 0.5, 0.3627], ["N", 0.5, 0.8333, 0.3627], ["N", 0.5, 0.3333, 0.3627], ["N", 0.6667, 0.6667, 0.3627], ["N", 0.8333, 1.0, 0.3627], ["N", 0.6667, 0.1667, 0.3627], ["N", 0.8333, 0.5, 0.3627], ["N", 0.0, 0.8333, 0.3627], ["N", 1.0, 0.3333, 0.3627], ["H", 0.3333, 1.0, 0.3409], ["H", 0.1667, 0.1667, 0.3409], ["H", 0.3333, 0.5, 0.3409], ["H", 0.5, 0.8333, 0.3409], ["H", 0.6667, 0.6667, 0.3409], ["H", 0.6667, 0.1667, 0.3409], ["H", 0.8333, 0.5, 0.3409], ["H", 0.0, 0.8333, 0.3409], ["H", 1.0, 0.3333, 0.3409], ["Ga", 0.9963, 0.4967, 0.0014], ["Ga", 0.1671, 0.8393, 0.0007], ["Ga", 0.0034, 0.0002, 0.0001], ["Ga", 0.1613, 0.3301, 0.9983], ["Ga", 0.3274, 0.6697, 0.999], ["Ga", 0.3403, 0.1752, 0.9979], ["Ga", 0.4986, 0.5029, 0.0006], ["Ga", 0.6695, 0.8377, 0.0003], ["Ga", 0.5027, 0.0065, 0.0022], ["Ga", 0.6697, 0.3327, 0.0028], ["Ga", 0.8278, 0.6645, 0.0017], ["Ga", 0.829, 0.158, 0.9979], ["N", 0.1624, 0.6694, 0.0137], ["N", 0.3299, 0.0046, 0.0138], ["N", 0.1725, 0.1704, 0.0126], ["N", 0.328, 0.5018, 0.0119], ["N", 0.4972, 0.8342, 0.0124], ["N", 0.5027, 0.3371, 0.0138], ["N", 0.663, 0.6678, 0.0151], ["N", 0.8382, 0.9982, 0.0145], ["N", 0.6703, 0.1677, 0.0155], ["N", 0.8329, 0.5005, 0.0147], ["N", 0.9985, 0.8302, 0.0136], ["N", 0.9962, 0.3289, 0.013], ["Ga", 0.166, 0.6672, 0.0554], ["Ga", 0.3324, 0.0012, 0.0554], ["Ga", 0.1681, 0.1676, 0.0546], ["Ga", 0.332, 0.5, 0.0545], ["Ga", 0.4998, 0.8331, 0.0549], ["Ga", 0.4999, 0.3336, 0.0554], ["Ga", 0.6661, 0.667, 0.0558], ["Ga", 0.8342, 0.0002, 0.0553], ["Ga", 0.6683, 0.1669, 0.056], ["Ga", 0.8334, 0.5002, 0.0559], ["Ga", 0.9998, 0.8331, 0.0554], ["Ga", 0.999, 0.3314, 0.0546], ["N", 0.0, 0.5, 0.0689], ["N", 0.1667, 0.8333, 0.0689], ["N", 0.0, 0.0, 0.0689], ["N", 0.1667, 0.3333, 0.0689], ["N", 0.3333, 0.6667, 0.0689], ["N", 0.3333, 0.1667, 0.0689], ["N", 0.5, 0.5, 0.0689], ["N", 0.6667, 0.8333, 0.0689], ["N", 0.5, 0.0, 0.0689], ["N", 0.6667, 0.3333, 0.0689], ["N", 0.8333, 0.6667, 0.0689], ["N", 0.8333, 0.1667, 0.0689], ["Ga", 0.0, 0.5, 0.1106], ["Ga", 0.1667, 0.8333, 0.1106], ["Ga", 0.0, 0.0, 0.1106], ["Ga", 0.1667, 0.3333, 0.1106], ["Ga", 0.3333, 0.6667, 0.1106], ["Ga", 0.3333, 0.1667, 0.1106], ["Ga", 0.5, 0.5, 0.1106], ["Ga", 0.6667, 0.8333, 0.1106], ["Ga", 0.5, 0.0, 0.1106], ["Ga", 0.6667, 0.3333, 0.1106], ["Ga", 0.8333, 0.6667, 0.1106], ["Ga", 0.8333, 0.1667, 0.1106], ["N", 0.1667, 0.6667, 0.1243], ["N", 0.3333, 1.0, 0.1243], ["N", 0.1667, 0.1667, 0.1243], ["N", 0.3333, 0.5, 0.1243], ["N", 0.5, 0.8333, 0.1243], ["N", 0.5, 0.3333, 0.1243], ["N", 0.6667, 0.6667, 0.1243], ["N", 0.8333, 1.0, 0.1243], ["N", 0.6667, 0.1667, 0.1243], ["N", 0.8333, 0.5, 0.1243], ["N", 0.0, 0.8333, 0.1243], ["N", 1.0, 0.3333, 0.1243], ["Ga", 0.1667, 0.6667, 0.1659], ["Ga", 0.3333, 1.0, 0.1659], ["Ga", 0.1667, 0.1667, 0.1659], ["Ga", 0.3333, 0.5, 0.1659], ["Ga", 0.5, 0.8333, 0.1659], ["Ga", 0.5, 0.3333, 0.1659], ["Ga", 0.6667, 0.6667, 0.1659], ["Ga", 0.8333, 1.0, 0.1659], ["Ga", 0.6667, 0.1667, 0.1659], ["Ga", 0.8333, 0.5, 0.1659], ["Ga", 0.0, 0.8333, 0.1659], ["Ga", 1.0, 0.3333, 0.1659], ["N", 0.0, 0.5, 0.1796], ["N", 0.1667, 0.8333, 0.1796], ["N", 0.0, 0.0, 0.1796], ["N", 0.1667, 0.3333, 0.1796], ["N", 0.3333, 0.6667, 0.1796], ["N", 0.3333, 0.1667, 0.1796], ["N", 0.5, 0.5, 0.1796], ["N", 0.6667, 0.8333, 0.1796], ["N", 0.5, 0.0, 0.1796], ["N", 0.6667, 0.3333, 0.1796], ["N", 0.8333, 0.6667, 0.1796], ["N", 0.8333, 0.1667, 0.1796], ["Ga", 0.0, 0.5, 0.2212], ["Ga", 0.1667, 0.8333, 0.2212], ["Ga", 0.0, 0.0, 0.2212], ["Ga", 0.1667, 0.3333, 0.2212], ["Ga", 0.3333, 0.6667, 0.2212], ["Ga", 0.3333, 0.1667, 0.2212], ["Ga", 0.5, 0.5, 0.2212], ["Ga", 0.6667, 0.8333, 0.2212], ["Ga", 0.5, 0.0, 0.2212], ["Ga", 0.6667, 0.3333, 0.2212], ["Ga", 0.8333, 0.6667, 0.2212], ["Ga", 0.8333, 0.1667, 0.2212], ["N", 0.1667, 0.6667, 0.2349], ["N", 0.3333, 1.0, 0.2349], ["N", 0.1667, 0.1667, 0.2349], ["N", 0.3333, 0.5, 0.2349], ["N", 0.5, 0.8333, 0.2349], ["N", 0.5, 0.3333, 0.2349], ["N", 0.6667, 0.6667, 0.2349], ["N", 0.8333, 1.0, 0.2349], ["N", 0.6667, 0.1667, 0.2349], ["N", 0.8333, 0.5, 0.2349], ["N", 0.0, 0.8333, 0.2349], ["N", 1.0, 0.3333, 0.2349], ["H", 0.3333, 1.0, 0.2566], ["H", 0.1667, 0.1667, 0.2566], ["H", 0.3333, 0.5, 0.2566], ["H", 0.5, 0.8333, 0.2566], ["H", 0.6667, 0.6667, 0.2566], ["H", 0.6667, 0.1667, 0.2566], ["H", 0.8333, 0.5, 0.2566], ["H", 0.0, 0.8333, 0.2566], ["H", 1.0, 0.3333, 0.2566], ["Be", 0.7731, 0.9688, 0.9467], ["O", 0.5001, 0.1252, 0.7313], ["O", 0.7689, 0.6114, 0.6327], ["Si", 0.3052, 0.2417, 0.7013], ["O", 0.7908, 0.2819, 0.7396], ["O", 0.2973, 0.9803, 0.8904], ["O", 0.5555, 0.989, 0.8205], ["Si", 0.7514, 0.9623, 0.6599], ["Be", 0.9262, 0.0101, 0.8325], ["Si", 0.0721, 0.9174, 0.9371], ["O", 0.4614, 0.5245, 0.8705], ["Si", 0.0455, 0.2577, 0.8037], ["O", 0.612, 0.9143, 0.6766], ["Be", 0.6595, 0.6668, 0.9579], ["O", 0.4384, 0.2447, 0.6858], ["O", 0.8428, 0.9686, 0.9191], ["O", 0.7843, 0.6396, 0.9637], ["Be", 0.208, 0.8859, 0.859], ["Be", 0.2069, 0.1346, 0.8279], ["Be", 0.317, 0.8304, 0.7163], ["Si", 0.3113, 0.8085, 0.6499], ["O", 0.4827, 0.0449, 0.9659], ["O", 0.1379, 0.6741, 0.9184], ["O", 0.6318, 0.609, 0.6803], ["Be", 0.7108, 0.4741, 0.8995], ["Si", 0.5546, 0.2255, 0.7029], ["O", 0.0195, 0.5195, 0.8703], ["O", 0.8729, 0.1283, 0.724], ["O", 0.8678, 0.9716, 0.6824], ["O", 0.418, 0.2413, 0.9574], ["O", 0.2917, 0.1452, 0.6339], ["Si", 0.1831, 0.1926, 0.6446], ["Be", 0.8346, 0.173, 0.7567], ["Be", 0.2699, 0.5378, 0.8022], ["Si", 0.6846, 0.7094, 0.7466], ["Si", 0.1139, 0.9294, 0.7204], ["O", 0.0311, 0.8064, 0.6976], ["O", 0.3506, 0.2464, 0.8154], ["O", 0.1784, 0.8081, 0.6363], ["Si", 0.9276, 0.6018, 0.8584], ["O", 0.7463, 0.7313, 0.779], ["O", 0.8384, 0.5622, 0.68], ["O", 0.8838, 0.3235, 0.6818], ["Be", 0.1036, 0.5522, 0.8976], ["Si", 0.6539, 0.6489, 0.6483], ["O", 0.6673, 0.6875, 0.8342], ["Be", 0.7416, 0.2383, 0.66], ["Si", 0.4634, 0.8901, 0.8466], ["Be", 0.701, 0.5458, 0.7001], ["O", 0.3262, 0.3859, 0.9193], ["O", 0.2256, 0.8844, 0.7336], ["O", 0.6106, 0.1479, 0.6806], ["O", 0.2027, 0.3695, 0.7961], ["Be", 0.4245, 0.4531, 0.7462], ["O", 0.6827, 0.3107, 0.9625], ["Be", 0.1145, 0.5513, 0.9439], ["Be", 0.7986, 0.4246, 0.7327], ["O", 0.313, 0.0917, 0.7714], ["Be", 0.8629, 0.6373, 0.9366], ["O", 0.7753, 0.5366, 0.8713], ["O", 0.0897, 0.609, 0.6871], ["O", 0.4093, 0.8774, 0.9223], ["O", 0.1749, 0.0128, 0.85], ["O", 0.6662, 0.3833, 0.7125], ["O", 0.6814, 0.0799, 0.7708], ["Si", 0.7695, 0.7936, 0.8102], ["Be", 0.2709, 0.4971, 0.6479], ["Si", 0.4204, 0.3914, 0.89], ["O", 0.5554, 0.424, 0.9107], ["O", 0.0446, 0.9934, 0.9631], ["O", 0.7903, 0.0976, 0.9623], ["O", 0.9743, 0.5002, 0.6387], ["O", 0.3521, 0.8628, 0.6826], ["Si", 0.4247, 0.713, 0.7581], ["O", 0.3042, 0.8464, 0.8451], ["Be", 0.4591, 0.3979, 0.9408], ["O", 0.5417, 0.8124, 0.7819], ["O", 0.5382, 0.9928, 0.8746], ["O", 0.5382, 0.1565, 0.916], ["Si", 0.159, 0.333, 0.9261], ["O", 0.0554, 0.2167, 0.9037], ["Be", 0.3403, 0.0482, 0.7429], ["O", 0.7811, 0.1048, 0.6405], ["O", 0.2859, 0.6065, 0.7731], ["O", 0.7322, 0.6203, 0.7293], ["Si", 0.8671, 0.9808, 0.7174], ["Si", 0.428, 0.236, 0.785], ["Be", 0.8162, 0.5039, 0.6489], ["O", 0.4111, 0.7962, 0.7322], ["O", 0.718, 0.8241, 0.6373], ["O", 0.3373, 0.2415, 0.877], ["O", 0.4574, 0.9442, 0.6369], ["O", 0.9595, 0.7741, 0.9244], ["O", 0.0642, 0.1393, 0.8219], ["O", 0.9338, 0.5622, 0.7311], ["Si", 0.0284, 0.4639, 0.6693], ["Si", 0.0394, 0.485, 0.834], ["O", 0.7286, 0.861, 0.733], ["Si", 0.6374, 0.9639, 0.7952], ["O", 0.032, 0.7686, 0.8633], ["O", 0.4861, 0.7572, 0.8508], ["O", 0.5057, 0.5688, 0.6317], ["O", 0.6813, 0.8159, 0.9617], ["Be", 0.3521, 0.3872, 0.8018], ["O", 0.8172, 0.4939, 0.9229], ["O", 0.193, 0.8773, 0.9539], ["O", 0.5805, 0.2541, 0.782], ["O", 0.9758, 0.3214, 0.8267], ["O", 0.2434, 0.0908, 0.7175], ["O", 0.5157, 0.5267, 0.9614], ["O", 0.9937, 0.9635, 0.7311], ["O", 0.2651, 0.6764, 0.9609], ["O", 0.926, 0.8654, 0.823], ["O", 0.1842, 0.2091, 0.6783], ["O", 0.1537, 0.4359, 0.6684], ["Be", 0.5207, 0.9792, 0.6732], ["O", 0.1464, 0.3104, 0.9597], ["O", 0.7148, 0.3399, 0.6391], ["O", 0.3131, 0.6615, 0.6377], ["O", 0.3475, 0.3734, 0.7203], ["O", 0.1119, 0.0257, 0.9095], ["O", 0.9479, 0.1959, 0.7772], ["O", 0.976, 0.4847, 0.962], ["O", 0.94, 0.9895, 0.8668], ["Be", 0.8269, 0.4153, 0.9478], ["Si", 0.5305, 0.1863, 0.9493], ["Si", 0.9734, 0.0468, 0.8991], ["O", 0.1321, 0.462, 0.9192], ["O", 0.0273, 0.0865, 0.6324], ["Be", 0.0098, 0.892, 0.8519], ["Be", 0.245, 0.0839, 0.8808], ["Si", 0.2628, 0.7895, 0.9378], ["Si", 0.4489, 0.0056, 0.8996], ["Si", 0.5039, 0.6259, 0.8424], ["O", 0.1979, 0.5703, 0.8272], ["O", 0.5086, 0.6241, 0.7474], ["O", 0.2391, 0.3532, 0.6305], ["O", 0.7663, 0.9464, 0.8113], ["Be", 0.8513, 0.2466, 0.7122], ["O", 0.4145, 0.5387, 0.8157], ["Be", 0.6233, 0.1818, 0.7592], ["O", 0.9359, 0.548, 0.8264], ["O", 0.434, 0.3817, 0.7733], ["Si", 0.9723, 0.6392, 0.7012]]}, "definitions": "The barrier for holes is the channel's valence edge less the insulator's, and that for electrons is the insulator's conduction edge less the channel's. By our own rule, the glass's valence edge passes over one filled level for every 20 anions, which in oxides usually puts it 0.2 to 0.7 eV under the highest, and with nitrogen can put it further. Its conduction edge passes over up to as many empty levels that are spread over fewer than ten atoms.", "run_times": ["r²SCAN and HSE06 on the channel's crystal (4 atoms): 11 s on 16 vCPUs (Intel Xeon).", "melt, quench and vibrations of the glass with PET-MAD, 6 runs (130 atoms): 3,384 to 3,526 s each on 4 vCPUs (AMD EPYC).", "r²SCAN relaxation of the glass in the DFT code, 6 runs (130 atoms): 120 to 765 s each on 16 vCPUs (AMD EPYC, Intel Xeon).", "levels of the glass in the DFT code, once with HSE06 and twice with dielectric-dependent PBE0, 6 runs (130 atoms): 273 to 659 s each on 16 vCPUs (AMD EPYC, Intel Xeon).", "melt and quench of the insulator on the channel with PET-MAD, 10 runs (312 atoms): 750 to 2,808 s each on 16 vCPUs (AMD EPYC, Intel Xeon).", "r²SCAN relaxation of the stack in the DFT code, 10 runs (402 atoms): 304 to 641 s each on 16 vCPUs (AMD EPYC, Intel Xeon)."]}